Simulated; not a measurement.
{"formula": "Mg3PN", "space_group": "P4/mbm", "property": "elastic stiffness", "method": {"name": "r²SCAN, from the stresses under strains of about 1% with the atoms relaxed, at 0 K", "program": "dft", "known_error": "In our tests of r²SCAN on semiconductors and insulators without moments, the bulk modulus was typically 6% from the measured one (167 crystals), and the shear modulus 4%, mostly too high (57)."}, "notes": ["The constants are the independent ones, in Voigt's notation, with x along a and y in the plane of a and b.", "The first three moduli are a polycrystal's, as Hill's means of Reuss's and Voigt's bounds, and they give the sound speeds and the Debye temperature. The hydrostatic bulk modulus is a single crystal's, in the limit of zero pressure. The minimum conductivity is Cahill's estimate of what vibrations alone would carry in the same solid fully disordered, at high temperature, and isn't the crystal's.", "An elastically stable crystal can still have unstable vibrations.", "The remaining notes are on the crystal's structure and ground state.", "The gap in r²SCAN is typically 20 to 30% too narrow, by our tests."], "structure": {"cell": {"a": 5.858, "c": 4.184}, "sites": [["Mg", "2a", 0, 0, 0], ["Mg", "4h", 0.2059, 0.7059, 0.5], ["P", "2d", 0, 0.5, 0], ["N", "2b", 0, 0, 0.5]], "relaxed_in": "r²SCAN", "starting_structure": "a calculated one from the Open Quantum Materials Database"}, "values": {"bulk_modulus_GPa": 99.0, "shear_modulus_GPa": 82.5, "young_modulus_GPa": 194, "poisson_ratio": 0.17, "elastically_stable": true, "elastic_constants_GPa": {"C11": 203, "C12": 35.1, "C13": 52.2, "C33": 207, "C44": 92.9, "C66": 71.5}, "density_g_per_cm3": 2.73, "hydrostatic_bulk_modulus_GPa": 98.8, "bulk_modulus_bounds_GPa": [98.8, 99.1], "shear_modulus_bounds_GPa": [82.0, 83.0], "universal_anisotropy_index": 0.07, "bulk_over_shear_modulus": 1.2, "young_moduli_along_x_y_z_GPa": [187, 187, 184], "linear_compressibilities_along_x_y_z_per_TPa": [3.53, 3.53, 3.05], "longitudinal_sound_speed_km_per_s": 8.75, "transverse_sound_speed_km_per_s": 5.5, "mean_sound_speed_km_per_s": 6.06, "debye_temperature_K": 742, "minimum_lattice_thermal_conductivity_W_per_m_K": 1.9}, "ground_state": {"method": "r²SCAN", "program": "dft", "energy_above_hull_meV_per_atom": 0, "magnetic_order": "none"}, "run_times": {"this_property": ["r²SCAN relaxation in a fixed cell for the elastic constants, 4 runs (10 atoms, 175 k-points, 3 steps): 7 to 8 s each on 16 vCPUs (AMD EPYC), summing to 31 s.", "r²SCAN relaxation in a fixed cell for the elastic constants (10 atoms, 175 k-points, 3 steps): 10 s on 4 vCPUs (AMD EPYC).", "Together these used 8.9 vCPU-minutes."]}}